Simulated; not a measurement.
{"formula": "LaMoN3", "space_group": "P4mm", "property": "plasma frequency and Fermi velocity", "method": {"name": "r²SCAN", "program": "The DFT code and BoltzTraP2 26.3.1", "known_error": "In our tests on 28 metals, its plasma frequencies missed the measured ones by 13% in the median and were mostly too high, most of all in the magnets Fe and FeSn, at 1.7 and 2.6 times the measured."}, "notes": ["BoltzTraP2 interpolated the bands from 1781 irreducible k-points. The sums over the Fermi surface are at 300 K, without spin–orbit coupling. The plasma frequency is Drude's, unscreened. All electrons are taken to have one mean free path λ, which isn't calculated. Correlations that make electrons heavier are left out."], "values": {"plasma_frequency_eV": 1.65, "rms_fermi_velocity_1e5_m_per_s": 3.59, "resistivity_times_mean_free_path_1e-16_ohm_m2": 83.2, "lowest_plasma_frequency_eV": 0.26, "highest_plasma_frequency_eV": 2.01, "resistivity_times_mean_free_path_along_best_axis_1e-16_ohm_m2": 55.9, "resistivity_times_mean_free_path_along_worst_axis_1e-16_ohm_m2": null}, "structure": {"cell": {"a": 3.88, "c": 4.55}, "sites": [["La", "1a", 0, 0, 0], ["Mo", "1b", 0.5, 0.5, 0.4558], ["N", "1b", 0.5, 0.5, 0.8427], ["N", "2c", 0.5, 0, 0.3453]], "relaxed_in": "r²SCAN", "starting_structure": "a calculated one from the Materials Project"}, "ground_state": {"method": "r²SCAN", "program": "dft", "energy_above_hull_meV_per_atom": 20, "magnetic_order": "none"}, "notes_on_the_results": {"notes": ["The plasma frequency is 2.01 eV in the ab plane and 0.26 along c, with a root mean square of 1.65. On their own k-mesh, these sums have 0.11 states per eV and atom at the Fermi level.", "The resistivity times λ is 55.9 × 10⁻¹⁶ Ω m² in the ab plane and 4100 along c, with a harmonic mean of 83.2. A product of over 999 isn't given as a value, since it is only rough, and the k-mesh's noise can make it far too low.", "The remaining notes are on the crystal's structure and ground state.", "The crystal lies 20 meV per atom above another structure of this formula, one from the Materials Project in space group C2/c."]}, "run_times": {"this_property": ["r²SCAN single point with band energies, 5 runs (5 atoms, 588 k-points): from 9 s (bands at 112 k-points) to 20 s (bands at 273 k-points) on 4 vCPUs, summing to 78 s.", "r²SCAN single point with band energies, 2 runs (5 atoms, 588 k-points): 4 s (bands at 675 k-points) and 19 s (bands at 1,781 k-points) on 16 vCPUs.", "BoltzTraP2, band interpolation and Boltzmann transport, 4 runs (5 atoms, 3 bands): from 7 s (112 irreducible k-points) to 39 s (1,781 irreducible k-points) on 4 vCPUs (AMD EPYC), summing to 67 s.", "Together these used 16 vCPU-minutes."]}}